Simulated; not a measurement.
{"formula": "Y2Pt4AlSi3", "space_group": "P-4m2", "property": "optical response and colour of a metal", "method": {"name": "r²SCAN", "program": "dft", "known_error": "In our tests on 21 metals, its reflectance near 633 nm missed the measured one by 4 percentage points in the median, but by 19 to 28 in copper, TiN and AuAl₂, and in an earlier test by 38 in VN."}, "notes": ["The spectrum is that of independent particles, without local fields or spin–orbit coupling. The free electrons' damping isn't calculated, but taken as 0.1 eV. The transitions between bands are smeared by 0.1 eV, and their lifetimes, which would smooth peaks and dips, are left out.", "A reflectance is a flat surface's at normal incidence, and the colour is that of its mirror reflection in daylight. They and ε are means over polarisations. The film is free-standing and has that mean ε, and the sunlight is AM1.5G. The sphere is far smaller than the wavelength, and a value for a range is a mean over photon energy.", "The lowest plasmon is taken as the first energy at which ε₁ rises through zero with an ε₂ under 2, or under 5 if that zero is sharp. The strongest peak of energy loss can lie far higher. Over 8 eV ε₁ often grazes zero, so the plasmon can be many eV wide, and another zero could have counted. Its energy hasn't been tested against measurement."], "structure": {"cell": {"a": 4.151, "c": 10.083}, "sites": [["Y", "2g", 0, 0.5, 0.2492], ["Pt", "1a", 0, 0, 0], ["Pt", "1b", 0.5, 0.5, 0], ["Pt", "2g", 0, 0.5, 0.6342], ["Al", "1c", 0.5, 0.5, 0.5], ["Si", "1d", 0, 0, 0.5], ["Si", "2g", 0, 0.5, 0.868]], "relaxed_in": "r²SCAN", "starting_structure": "a calculated one from the Alexandria database"}, "values": {"unscreened_plasma_energy_of_free_electrons_eV": 4.79, "least_unscreened_plasma_energy_over_polarisations_eV": 3.58, "polarisation_of_plasmon_and_onset": "across c", "lowest_plasmon_eV": 18.07, "interband_onset_eV": null, "reflectance_percent": {"450 nm": 39, "550 nm": 43, "633 nm": 53, "650 nm": 54}, "permittivity_at_633_nm": {"ε1": -4.6, "ε2": 11}, "interband_ε2": {"0.5 eV": 64, "0.75 eV": 31, "1 eV": 23, "1.25 eV": 22, "1.5 eV": 16, "2 eV": 10, "3 eV": 8.7, "5 eV": 8.7}, "plasmonic_quality_−ε1/ε2_at_633_nm": 0.43, "colour_CIELAB": {"L*": 72, "a*": 8, "b*": 7, "C*": 10}, "sunlight_absorbed_by_an_opaque_piece_percent": 42, "daylight_through_a_10_nm_film_percent": 44, "width_of_hyperbolic_range_eV": 0.0, "absorption_of_a_small_sphere_in_water_um2_per_um3": {"400 to 700 nm": 23, "700 to 1350 nm": 7.1}, "mean_interband_ε2_from_800_to_2500_nm": 28}, "ground_state": {"method": "r²SCAN", "program": "dft", "energy_above_hull_meV_per_atom": 0, "magnetic_order": "none"}, "notes_on_the_results": {"notes": ["The free electrons' plasma energy is 4.79 eV (5.3 across c and 3.6 along c). The plasmon is given for light polarised across c, where the crystal conducts best. That polarisation's ε₁ first rises through zero at 2.22 eV, but with an ε₂ of 8.2 that is too damped to count as a plasmon. The lowest zero that is sharp, or has little loss, is the plasmon at 18.07 eV.", "Up to 8 eV, the mean ε₂ of the transitions between bands has local peaks of 10 at 2.8 eV and 10 at 4.5 eV. For light polarised across c, the ε₂ of the transitions between bands is already over 1 at 0.3 eV, the lowest energy that is looked at, so no onset is given. A clear window, in which it stays under 1 just above the plasmon, is looked for only where the plasmon lies under 5 eV.", "At 633 nm, by axis, ε is −2.1 + 9.6i across c and −9.6 + 13i along c. Depending on the polarisation, it reflects 47% across c and 65% along c, a contrast of 18 points.", "Between 0.5 and 5 eV, a small sphere of it in water absorbs with its most prominent peak at 2.35 eV, where its cross-section for each volume is 26 μm² per μm³ and ε is −3.6 + 8.1i for the polarisation that absorbs most. By 5 eV that cross-section has risen further, to 50. The sphere's plasmon needs ε₁ near −3.5 and a small ε₂.", "From 5.17 eV to 6.74 eV, ε₁ is negative for one polarisation and positive for another, and that is the widest of several such stretches. But to count as hyperbolic it has to be larger in size than ε₂ in both, and no such range is 0.05 eV wide. Within that stretch it comes nearest at 5.68 eV, where ε is 1.3 + 7.1i across c and −1.5 + 7.5i along c."]}, "run_times": {"this_property": ["r²SCAN single point with independent-particle optics (10 atoms, 384 k-points, 82 empty bands): 32 min on 4 vCPUs (AMD EPYC)."]}}